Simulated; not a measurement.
{"formula": "Sc5ZrCo4", "space_group": "P4/mmm", "property": "orbital make-up of the electronic states", "method": {"name": "r²SCAN, with Löwdin's projections of the states", "program": "our DFT code", "known_error": "In our tests on 61 crystals, our DFT code and VASP agreed within 0.05 eV on a centre and 1 point on a share nine times in ten, but another choice of orbitals often changes a share by 10 to 60% of itself, and typically moves a centre by 0.1 eV, or by 0.3 for an early metal's d and 0.7 for a metal's p."}, "notes": ["Our DFT code projects the states on free atoms' orbitals, made orthogonal by Löwdin's method, and our own script averages over energy, so counts and shares are approximate.", "A shell's centre is the mean energy of the middle 80% of its filled states, over all its element's atoms, and its marks are the means around their 10% and 90% points. Its count includes its share of the bonds, so a formally empty shell has one too.", "Energies are from the Fermi level, and states are counted down to −12 eV, or −17 for Sc 3d and Zr 4d. A shell may have gaps between its marks, so its centre is a mean and needn't be a level. Weight in a distant band can pull a mark far out, and the centre too.", "Densities of states are of both spins, and are converged to about 5%, except beside narrow peaks and in dips. Those at the Fermi level are averaged over about 0.1 eV, so beside a steep edge they take in its tail.", "The rest of the states lies in shells that aren't named, such as most elements' outer s, or in no orbital, as between the atoms. Most metals' empty p shells aren't projected on, so their neighbours' counts and shares take in part of that weight.", "The d shell of Sc is wide enough to take in part of the neighbours' states, so its weight in the filled states and at the Fermi level can be too high.", "The remaining notes are on the crystal's structure and ground state.", "r²SCAN puts the magnetic metals Cr, Fe and Co too low in energy beside many of their compounds, so one that has been made can seem unstable, most of all where that element is among its competing phases.", "r²SCAN can give a metal moments that are too large, or that the real one lacks, and can choose the wrong order."], "structure": {"cell": {"a": 3.156, "c": 17.268}, "sites": [["Sc", "1a", 0, 0, 0], ["Sc", "2g", 0, 0, 0.1814], ["Sc", "2g", 0, 0, 0.3615], ["Zr", "1d", 0.5, 0.5, 0.5], ["Co", "2h", 0.5, 0.5, 0.0917], ["Co", "2h", 0.5, 0.5, 0.2752]], "relaxed_in": "r²SCAN", "starting_structure": "a calculated one from the Alexandria database"}, "values": {"filled_shells": {"Sc 3d": {"electrons_per_atom": 2.0, "centre_eV": -1.55, "lower_mark_eV": -3.1, "upper_mark_eV": -0.4}, "Zr 4d": {"electrons_per_atom": 3.3, "centre_eV": -0.98, "lower_mark_eV": -2.3, "upper_mark_eV": -0.2}, "Co 3d": {"electrons_per_atom": 7.9, "centre_eV": -1.64, "lower_mark_eV": -2.8, "upper_mark_eV": -0.7}}, "states_at_the_fermi_level_per_eV_per_atom": 0.49, "mean_states_per_eV_per_atom_in_ranges_from_the_fermi_level": {"−1.5 to 0 eV": 1.57, "−0.3 to 0 eV": 0.63, "0 to 0.3 eV": 0.39, "0 to 1.5 eV": 0.55}, "shares_at_the_fermi_level_percent": {"Sc 3d": 36, "Zr 4d": 22, "Co 3d": 13, "the rest": 28}, "states_at_the_fermi_level_per_eV_per_atom_of_its_element": {"Sc 3d": 0.35, "Zr 4d": 1.1, "Co 3d": 0.16}}, "ground_state": {"method": "r²SCAN", "program": "our DFT code", "energy_above_hull_meV_per_atom": 35, "magnetic_order": "antiferromagnetic"}, "notes_on_the_results": {"notes": ["Within 1.5 eV of the Fermi level the density of states, per eV and atom and averaged over about 0.1 eV, is highest (2.33) at the lower end of that range. Within 1.5 eV of the Fermi level it is lowest (0.38) at +0.15 eV."]}, "run_times": {"this_property": ["Our DFT code, r²SCAN single point with density of states (20 atoms, 363 k-points, 1,323-point k-mesh for the density of states, spin-polarised): 99 s on 16 vCPUs (AMD EPYC)."]}}